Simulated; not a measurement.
{"material": "amorphous SiO₂/largely crystalline HfO₂ with an oxide layer of Ag", "family": "dipole layers between amorphous silica and largely crystalline hafnia", "design": {"dopant": "Ag", "codopant": null, "share": 50}, "added_cations_1e14_per_cm2": {"Ag": 7.26}, "method": "Learned potentials made this structure. NEP89 quenched the two films, and PET-MAD relaxed them, and then, with every mass set to 25 u, melted the middle of the stack at 5000 K, held it at 3200 K for 4.5 ps, cooled it to 1400 K in 9 ps and then to 100 K, and relaxed it. r²SCAN at 500 eV (PAW, Γ point, dipole correction) then relaxed it for up to 12 steps, towards 0.12 eV/Å. Atoms tagged 0 stayed where the potentials put them, and those tagged 2 moved as one body. The undoped stacks' and crystalline oxides' values were calculated beforehand in the DFT code, with the same PAW files. A threshold shift is the vacuum step of a blank, which is the same stack with a layer of HfO₂, less this stack's.", "check_against_measurements": "This method missed its check: for six elements, differences between mean shifts were 0.32 V off, where 0.25 was allowed and predicting no change gives 0.44. That supports a large change's direction, and not its size. The other quantities are unchecked. No measured shift was compared for Ag.", "limits": "There is no silicon channel, gate metal or fixed charge, and the layer was put at the interface by hand. The potentials have no explicit long-range electrostatics. PET-MAD's energies favour large dipoles more than r²SCAN's do, so it probably exaggerates differences between layers. The slab's free faces can set its gap. The melt's height is fixed by an assumed volume for each oxide, which the added thickness mostly repeats.", "note": "This is one small glass. Its step scatters from glass to glass by 0.6 to 1.2 V, depending on the layer, so only the mean of many is a prediction. A state's shares are as the DFT code divides it among the atoms, and another division would give other shares.", "zero_of_the_shifts": "The blank only adds HfO₂ to HfO₂, which should shift nothing, yet its vacuum step lies 0.26 ± 0.05 V from that of the stack with no layer, for an unknown cause. So the zero of these shifts is unsure by about that much, and those from the blank were mostly more negative than the measured ones.", "threshold_shift_of_all_cells_V": {"mean": -0.943, "standard_error": 0.082, "cells": 121, "mean_from_the_stack_with_no_layer": -0.669}, "r2SCAN": {"vacuum_step_hafnia_less_silica_eV": -1.675, "slab_gap_eV": 2.396, "highest_filled_state_shares": {"O": 0.39, "Si": 0.01, "Hf": 0.02, "Ag": 0.57}, "lowest_empty_state_shares": {"O": 0.47, "Si": 0.02, "Hf": 0.08, "Ag": 0.43}, "threshold_shift_V": 0.677, "largest_force_left_eV_per_angstrom": 0.101, "dopants": {"Ag": {"effective_coordination_number": 2.66, "oxygen_bond_angstrom": 2.238, "share_of_its_oxygens_on_Si": 0.41, "share_of_its_oxygens_on_Hf": 0.65}}, "Si_O_Si_bridges": 47, "oxygens_on_one_Si": 3, "O_O_bonds": 0}, "structure_from_the_learned_potentials": {"cell_angstrom": [10.5, 10.5, 29.0], "elements": "O O Si Si Si Si O Si O O O Si O O O O O O O O Si Si Si Si O O O O O O O Si O O O O O O Si O Si O O O Si Si Si Si O O Si Si Si O O O Si O O O O O O Si Si Si O O O O O O Hf O O O Hf O Hf O O Hf Hf O Hf O O O O Hf O Hf Hf O O O O O O O O O O O O O O O O Hf O O Hf Hf O Hf O O O O Hf Hf Hf O Hf Hf Hf Hf O O O O O O Hf O O O O Hf Hf O O Hf O Ag Ag O Ag Ag Ag Ag Ag O Ag O", "tags": "010000111110011101010010010000100010011011011011111011111011000100110000112111222221222122211122112221212111111212222112121212211211222112112121111111111111", "positions_angstrom": [[1.488, 1.186, 7.209], [3.611, 1.486, 10.075], [5.208, 3.607, 6.553], [2.001, 6.512, 8.774], [0.108, 1.765, 7.904], [2.524, 10.424, 6.983], [0.524, 4.38, 11.774], [7.943, 1.238, 12.158], [2.985, 3.154, 11.894], [3.815, 0.565, 12.517], [6.838, 2.296, 12.719], [10.142, 4.735, 8.204], [2.964, 9.984, 8.502], [9.85, 9.993, 10.45], [4.676, 9.606, 10.493], [7.563, 0.742, 10.635], [0.076, 7.246, 5.41], [7.715, 7.754, 13.508], [6.92, 10.474, 6.422], [5.554, 9.072, 12.903], [5.449, 0.636, 6.756], [6.545, 5.991, 6.695], [3.872, 4.536, 11.658], [3.738, 6.014, 6.418], [5.057, 3.62, 8.17], [6.586, 4.091, 10.417], [7.717, 6.801, 5.939], [5.443, 2.107, 6.076], [2.614, 6.814, 5.586], [1.752, 9.341, 6.052], [2.09, 7.101, 10.293], [5.653, 4.68, 9.233], [9.348, 0.839, 7.394], [1.266, 7.563, 7.778], [7.562, 8.709, 11.118], [9.539, 5.99, 7.383], [3.376, 6.123, 8.003], [3.13, 8.458, 12.295], [9.59, 4.691, 11.2], [9.103, 8.836, 6.524], [4.263, 9.548, 12.061], [0.157, 1.776, 9.522], [10.342, 3.314, 7.423], [9.563, 1.474, 12.106], [6.816, 3.87, 12.064], [9.23, 7.217, 6.339], [2.95, 1.583, 11.547], [7.149, 9.005, 12.66], [4.306, 5.012, 10.168], [9.299, 4.587, 9.583], [0.017, 0.928, 10.903], [4.172, 0.146, 9.381], [2.22, 7.129, 11.941], [8.47, 3.734, 11.866], [9.043, 6.186, 11.778], [0.99, 7.27, 12.952], [8.368, 6.285, 13.216], [7.96, 9.428, 8.619], [1.484, 0.897, 11.566], [7.788, 10.417, 13.138], [6.523, 4.466, 6.127], [3.907, 4.44, 5.99], [3.986, 0.092, 6.236], [8.24, 9.82, 10.15], [1.427, 7.761, 6.161], [8.323, 10.082, 7.192], [5.182, 4.149, 12.532], [3.099, 5.782, 12.352], [5.176, 6.732, 6.228], [1.083, 5.178, 8.814], [6.45, 5.825, 8.346], [5.37, 0.556, 8.375], [7.369, 1.642, 19.48], [7.526, 0.644, 17.801], [7.536, 4.188, 21.768], [2.116, 8.465, 16.342], [7.68, 4.504, 15.382], [2.198, 5.433, 19.835], [7.537, 7.969, 23.147], [0.541, 6.723, 21.566], [4.036, 4.194, 21.778], [5.787, 5.305, 22.051], [4.035, 7.972, 23.153], [9.475, 5.623, 19.842], [5.787, 0.061, 22.06], [0.536, 4.193, 21.777], [9.286, 1.424, 23.54], [2.594, 2.607, 18.866], [2.285, 1.428, 23.547], [4.036, 2.724, 23.171], [5.786, 1.426, 23.537], [0.62, 6.852, 19.475], [6.002, 9.493, 17.841], [2.053, 4.107, 15.874], [2.286, 9.121, 23.584], [2.286, 3.873, 23.59], [7.808, 3.496, 18.891], [0.717, 0.467, 17.826], [9.283, 3.869, 23.589], [0.539, 9.447, 21.767], [4.029, 1.475, 21.584], [5.028, 7.86, 18.367], [2.285, 6.678, 23.531], [5.85, 9.808, 15.934], [7.535, 1.471, 21.582], [5.479, 2.577, 18.901], [9.133, 3.542, 16.184], [5.677, 5.393, 19.871], [9.6, 9.901, 15.84], [5.939, 4.377, 18.139], [7.53, 5.457, 17.157], [4.024, 6.723, 21.567], [9.263, 9.917, 17.775], [0.538, 7.971, 23.152], [5.788, 9.116, 23.579], [2.286, 0.066, 22.065], [7.536, 9.443, 21.761], [2.439, 7.929, 19.358], [9.066, 5.94, 14.647], [4.035, 9.448, 21.768], [2.088, 9.4, 18.015], [0.536, 2.724, 23.172], [4.008, 1.281, 19.44], [9.288, 6.674, 23.519], [0.721, 1.608, 19.442], [9.286, 5.304, 22.051], [2.286, 5.311, 22.056], [4.033, 6.582, 19.422], [5.841, 0.212, 19.879], [5.789, 3.87, 23.59], [7.798, 8.569, 17.939], [2.231, 0.268, 19.981], [5.784, 6.676, 23.518], [0.538, 1.476, 21.585], [7.536, 2.722, 23.168], [0.217, 3.293, 18.507], [9.301, 0.707, 19.744], [9.285, 9.114, 23.577], [0.543, 5.766, 17.719], [9.282, 4.639, 18.094], [9.288, 0.06, 22.06], [0.082, 8.574, 18.604], [7.535, 6.717, 21.564], [2.063, 4.31, 17.816], [3.917, 10.44, 17.986], [3.95, 8.986, 15.353], [3.996, 3.96, 14.747], [5.981, 3.628, 16.075], [0.161, 8.794, 14.277], [9.507, 1.526, 15.62], [1.654, 6.565, 15.207], [8.383, 7.734, 15.943], [1.091, 4.202, 13.832], [7.163, 5.11, 13.358], [5.938, 1.44, 15.669], [3.995, 5.122, 17.884]]}, "structure_after_r2SCAN": {"cell_angstrom": [10.5, 10.5, 29.0], "elements": "O O Si Si Si Si O Si O O O Si O O O O O O O O Si Si Si Si O O O O O O O Si O O O O O O Si O Si O O O Si Si Si Si O O Si Si Si O O O Si O O O O O O Si Si Si O O O O O O Hf O O O Hf O Hf O O Hf Hf O Hf O O O O Hf O Hf Hf O O O O O O O O O O O O O O O O Hf O O Hf Hf O Hf O O O O Hf Hf Hf O Hf Hf Hf Hf O O O O O O Hf O O O O Hf Hf O O Hf O Ag Ag O Ag Ag Ag Ag Ag O Ag O", "tags": "010000111110011101010010010000100010011011011011111011111011000100110000112111222221222122211122112221212111111212222112121212211211222112112121111111111111", "positions_angstrom": [[1.488, 1.186, 7.209], [3.627, 1.487, 10.077], [5.208, 3.607, 6.553], [2.001, 6.512, 8.774], [0.108, 1.765, 7.904], [2.524, 10.424, 6.983], [0.568, 4.42, 11.649], [7.986, 1.27, 12.13], [2.975, 3.138, 11.883], [3.836, 0.552, 12.513], [6.95, 2.367, 12.742], [10.142, 4.735, 8.204], [2.964, 9.984, 8.502], [9.853, 9.995, 10.452], [4.671, 9.595, 10.484], [7.597, 0.796, 10.608], [0.076, 7.246, 5.41], [7.818, 7.786, 13.446], [6.92, 10.474, 6.422], [5.57, 9.048, 12.873], [5.449, 0.636, 6.756], [6.545, 5.991, 6.695], [3.89, 4.501, 11.652], [3.738, 6.014, 6.418], [5.057, 3.62, 8.17], [6.646, 4.094, 10.375], [7.717, 6.801, 5.939], [5.443, 2.107, 6.076], [2.614, 6.814, 5.586], [1.752, 9.341, 6.052], [2.177, 7.111, 10.256], [5.653, 4.68, 9.233], [9.348, 0.839, 7.394], [1.266, 7.563, 7.778], [7.54, 8.763, 11.108], [9.539, 5.99, 7.383], [3.376, 6.123, 8.003], [3.144, 8.437, 12.298], [9.622, 4.73, 11.122], [9.103, 8.836, 6.524], [4.267, 9.533, 12.052], [0.174, 1.772, 9.519], [10.342, 3.314, 7.423], [9.603, 1.495, 12.094], [6.849, 3.928, 12.006], [9.23, 7.217, 6.339], [2.966, 1.565, 11.546], [7.172, 9.032, 12.667], [4.327, 4.996, 10.172], [9.271, 4.52, 9.54], [0.044, 0.919, 10.888], [4.172, 0.146, 9.381], [2.286, 7.094, 11.886], [8.542, 3.807, 11.922], [9.029, 6.25, 11.54], [0.965, 7.173, 12.758], [8.388, 6.339, 12.996], [7.96, 9.428, 8.619], [1.506, 0.864, 11.559], [7.783, 10.466, 13.111], [6.523, 4.466, 6.127], [3.907, 4.44, 5.99], [3.986, 0.092, 6.236], [8.242, 9.846, 10.139], [1.427, 7.761, 6.161], [8.323, 10.082, 7.192], [5.21, 4.048, 12.464], [3.165, 5.771, 12.341], [5.176, 6.732, 6.228], [1.083, 5.178, 8.814], [6.45, 5.825, 8.346], [5.37, 0.556, 8.375], [7.872, 1.422, 19.028], [8.023, 0.438, 17.362], [8.061, 3.944, 21.304], [2.57, 8.204, 15.915], [8.089, 4.208, 14.91], [2.705, 5.187, 19.393], [8.062, 7.724, 22.683], [1.067, 6.478, 21.102], [4.562, 3.949, 21.314], [6.312, 5.06, 21.587], [4.56, 7.727, 22.689], [9.995, 5.401, 19.374], [6.312, -0.184, 21.596], [1.062, 3.948, 21.313], [9.812, 1.178, 23.076], [3.104, 2.352, 18.441], [2.811, 1.183, 23.083], [4.562, 2.479, 22.707], [6.312, 1.18, 23.074], [1.138, 6.625, 19.014], [6.525, 9.218, 17.466], [2.408, 3.679, 15.514], [2.812, 8.876, 23.12], [2.812, 3.628, 23.126], [8.333, 3.259, 18.43], [1.244, 0.251, 17.378], [9.808, 3.624, 23.125], [1.065, 9.202, 21.304], [4.554, 1.23, 21.12], [5.58, 7.563, 17.932], [2.81, 6.433, 23.067], [6.435, 9.421, 15.561], [8.06, 1.226, 21.118], [5.996, 2.336, 18.507], [9.679, 3.436, 15.692], [6.185, 5.138, 19.434], [9.968, 9.881, 15.461], [6.448, 4.124, 17.706], [7.978, 5.174, 16.692], [4.55, 6.478, 21.103], [9.779, 9.754, 17.393], [1.064, 7.726, 22.688], [6.314, 8.872, 23.115], [2.812, -0.178, 21.601], [8.062, 9.198, 21.297], [2.97, 7.67, 18.87], [9.252, 5.821, 14.271], [4.56, 9.203, 21.304], [2.596, 9.164, 17.556], [1.062, 2.479, 22.708], [4.527, 1.023, 18.986], [9.813, 6.428, 23.055], [1.249, 1.383, 18.986], [9.812, 5.059, 21.587], [2.811, 5.066, 21.592], [4.542, 6.311, 18.964], [6.355, -0.042, 19.436], [6.315, 3.625, 23.126], [8.355, 8.372, 17.669], [2.754, 0.016, 19.528], [6.31, 6.431, 23.054], [1.064, 1.23, 21.121], [8.062, 2.477, 22.704], [0.703, 3.074, 18.09], [9.824, 0.472, 19.295], [9.81, 8.869, 23.113], [1.065, 5.544, 17.252], [9.778, 4.424, 17.62], [9.813, -0.184, 21.596], [0.618, 8.355, 18.157], [8.06, 6.472, 21.1], [2.561, 4.036, 17.398], [4.453, 10.191, 17.536], [4.496, 8.535, 15.128], [4.404, 3.431, 14.638], [6.48, 3.294, 15.72], [0.321, 8.732, 13.975], [10.097, 1.452, 15.107], [1.558, 6.39, 14.957], [8.976, 7.42, 15.817], [1.17, 3.976, 13.661], [7.12, 5.241, 13.172], [6.469, 1.092, 15.293], [4.495, 4.865, 17.432]]}, "run_times": ["melt and quench of 2 cells with the learned potential PET-MAD, 64 runs (156 atoms): 2,082 to 5,046 s each on 4 vCPUs (AMD EPYC, Intel Xeon).", "r²SCAN relaxation, 124 runs (156 atoms): 103 to 966 s each on 16 vCPUs (AMD EPYC, Intel Xeon).", "HSE06 single point, 4 runs (156 atoms): 426 to 676 s each on 16 vCPUs (AMD EPYC, Intel Xeon)."]}